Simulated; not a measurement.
{"case": "As in place of Ge or Si at the interface of NiSi₀.₅Ge₀.₅(010) on Si₀.₅Ge₀.₅(001)", "method": "The results below are calculated by density functional theory, and not measured. Each follows the name of its functional. The learned potential PET-MAD relaxed 336 starting structures. From its lowest and displacements of the best, r²SCAN in our DFT code (PAW, 500 eV, Gaussian smearing of 0.1 eV) relaxed 27 to 0.02 eV/Å on a shifted 3×3 k-mesh, and gave the listed sites' values on 5×5. The slab has a dipole correction. Its two ends are held, at the distance that PET-MAD's relaxation or else the clean cell gave, unless r²SCAN's stress across it was over 0.3 GPa and so reset that. HSE06, also in our DFT code, ran on the whole cell at r²SCAN's structures. Its value is its difference from r²SCAN on 3×3, added to r²SCAN's. Taking that on 2×2 instead moves the energies and shifts that are given by up to 0.01 eV. For 5 of HSE06's sites our DFT code warned that a state with a gap or unpaired electrons might lie lower, which wasn't pursued. Band edges are the bulk crystal's in the same functional, placed in the cell by the potential at its atoms. For the lower density, only each region's lowest site, and any undistorted rival of a distorted one, were relaxed again by r²SCAN in a wider cell, with spin where they had it and values on 3×3. The meshes leave a change of under about 0.03 eV between the densities unresolved. A site has spin only where a moment is given. Nothing has spin–orbit coupling.", "check_against_measurements": "This method failed its check against measurements: r²SCAN missed 14 segregation and partition energies at silicides and germanides by 0.46 eV (root mean square), against 0.28 eV for guessing zero, though nearly all of those rest on one study each and about half weren't at equilibrium. Its shifts at the lowest site missed 22 measured changes in the effective barrier, mostly at unknown densities of dopant, by 0.26 eV, against 0.29 eV for guessing no change, and had the right sign for only 11 of the 15 that were 0.1 eV or more. No measurement tested the segregation energy from the semiconductor's interior, which site is lowest, the barriers themselves, or any value in HSE06 or at the lower density.", "numerical_checks": "In 24 cases at contacts, r²SCAN single points in VASP came within 0.08 eV of our DFT code's for one segregation energy each and any shift, and a finer k-mesh moved those by up to 0.04 eV. A longer search found no lower site for that energy but for a form of Se in Si that only a dense sheet can take. A slab thinner by a fifth moved four dopants' energies at one contact by up to 0.07 eV from the semiconductor's interior and 0.13 eV from the metal's.", "limits": "This is one ordered interface at 0 K, with one dopant atom in each cell. It has no steps, dislocations, vacancies, clusters or second phases, which can dominate a real sample, and nothing tests whether so much of the dopant would dissolve.", "interface": "Calculated figures here are r²SCAN's, unless another method is named. NiSi₀.₅Ge₀.₅ (MnP type, with a = 5.21, b = 3.38 and c = 5.72 Å before straining) is laid with its (010) face on Si₀.₅Ge₀.₅(001), and its [1 0 0] direction along the semiconductor's [1 0 0]. The semiconductor has r²SCAN's own lattice, and the contact is strained to fit it, by +6.4% along that direction and −3.0% across it. This orientation was picked because it fits a small cell, and needn't be the one in which a real film grows. The SiGe is an ordered stand-in for the random alloy, in which every atom has two Si and two Ge neighbours. The contact's Si and Ge are ordered too. The Si₀.₅Ge₀.₅ ends in a plane of 2 Ge and 2 Si. The next plane has 2 Si, and the one over it 4 Ni, 2 Si and 2 Ge. At the interface, 2 Si lie off the contact's own sites, and are counted with it. The bonds from the semiconductor to the contact, up to 1.2 times the sum of the covalent radii, are 4 Si–Ni of 2.39 to 2.43 Å, 2 Ge–Si of 2.46 Å, 2 Ge–Ni of 2.46 Å and 2 Si–Si of 2.36 to 2.37 Å. The slab has 29 Å of the semiconductor under 16 Å of the contact. The contact's far face is held on the strained crystal's sites, and is bare. Hydrogen closes every bond of the semiconductor's far face. The learned potential PET-MAD searched over where each crystal ends and how the two lie, with single atoms of Ni and Si added or removed, and r²SCAN relaxed 10 of its lowest structures. The lowest of those was taken. Short anneals with that potential then found no lower arrangement of the same atoms. The search may have missed a lower structure, and kept only abrupt ones, so any mixing or further reaction of the two crystals is left out. The structure wasn't compared with a measured one.", "definitions": "The segregation energy is that of the cell with As on the lowest site found at the interface, less that with it on the lowest found in one side's interior, both in place of Ge or Si. It is negative where the dopant prefers the interface, which reaches from about 3.8 Å under the boundary to 4.1 Å over it. The boundary is the height at which Si₀.₅Ge₀.₅, below, meets NiSi₀.₅Ge₀.₅. The energies in sites count from that lowest site at the interface. Every cell is neutral and has one dopant, so in an interior too the dopants form a sheet. Its carriers can pass to the other side, 1 to 2 nm away, so that reference isn't a bulk crystal's at a set Fermi level. The shift is the doped cell's barrier for electrons less the clean cell's, from the electrostatic potential at the deep atoms of each side, so that it includes any band bending in the first 1 to 2 nm. The barrier for holes changes by as much the other way. A barrier lies between the Fermi level and a band edge of bulk Si₀.₅Ge₀.₅, and is negative where the Fermi level is in that band. As was also tried in place of Ni or as an interstitial, with DFT only where the potential put that near the lowest. Sites that replace different atoms are compared at the chemical potentials that the crystals Si, Ge and Ni₂SiGe set.", "warnings": ["Some of these results are doubtful; see the notes after them."], "dopant_density_in_1e14_per_cm2": 1.62, "segregation_energy_eV": {"from the interior of Si₀.₅Ge₀.₅": {"r2SCAN": -0.67, "HSE06": -0.73}, "from the interior of NiSi₀.₅Ge₀.₅": {"r2SCAN": -0.27, "HSE06": -0.28}}, "electron_barrier_shift_eV": {"r2SCAN": -0.14, "HSE06": -0.19}, "lowest_site_at_the_interface": {"relaxed_in": "r2SCAN", "place": "the first atomic layer of Si₀.₅Ge₀.₅", "sort": "in place of Ge", "height_over_the_boundary_A": -0.4, "neighbours": "2 Si at 2.39 to 2.43 Å, 1 Ge at 2.51 Å and 1 Ni at 2.56 Å", "replaces_atom": 83}, "partition_energy_eV": {"inside NiSi₀.₅Ge₀.₅ less inside Si₀.₅Ge₀.₅": {"r2SCAN": -0.4, "HSE06": -0.44}}, "barriers_eV": {"r2SCAN": {"clean": {"for electrons": 0.54, "for holes": 0.06}, "doped": {"for electrons": 0.4, "for holes": 0.2}}, "HSE06": {"clean": {"for electrons": 0.73, "for holes": 0.19}, "doped": {"for electrons": 0.54, "for holes": 0.38}}}, "at_a_lower_density_in_r2SCAN": {"dopant_density_in_1e14_per_cm2": 0.81, "segregation_energy_eV": {"from the interior of Si₀.₅Ge₀.₅": -0.6, "from the interior of NiSi₀.₅Ge₀.₅": -0.31}, "electron_barrier_shift_eV": -0.08, "neighbours_at_the_interface": "2 Si at 2.39 to 2.43 Å, 1 Ge at 2.50 Å and 1 Ni at 2.56 Å"}, "sites": [{"relaxed_in": "r2SCAN", "place": "the interior of Si₀.₅Ge₀.₅", "sort": "in place of Si", "height_over_the_boundary_A": -15.7, "neighbours": "2 Si at 2.45 Å and 2 Ge at 2.51 Å", "replaces_atom": 44, "counts_as_the_interface": false, "energy_eV": {"r2SCAN": 0.74}, "raises_the_upper_ends_levels_against_the_lowers_by_eV": {"r2SCAN": 0.7}}, {"relaxed_in": "r2SCAN", "place": "the interior of Si₀.₅Ge₀.₅", "sort": "in place of Ge", "height_over_the_boundary_A": -15.7, "neighbours": "2 Si at 2.45 Å and 2 Ge at 2.51 Å", "replaces_atom": 46, "counts_as_the_interface": false, "energy_eV": {"r2SCAN": 0.67, "HSE06": 0.73}, "raises_the_upper_ends_levels_against_the_lowers_by_eV": {"r2SCAN": 0.68}}, {"relaxed_in": "r2SCAN", "place": "the seventh atomic layer of Si₀.₅Ge₀.₅", "sort": "in place of Ge", "height_over_the_boundary_A": -8.7, "neighbours": "2 Si at 2.44 Å and 2 Ge at 2.50 to 2.51 Å", "replaces_atom": 56, "counts_as_the_interface": false, "energy_eV": {"r2SCAN": 0.54}, "raises_the_upper_ends_levels_against_the_lowers_by_eV": {"r2SCAN": 0.61}}, {"relaxed_in": "r2SCAN", "place": "the third atomic layer of Si₀.₅Ge₀.₅", "sort": "in place of Si", "height_over_the_boundary_A": -3.2, "neighbours": "2 Si at 2.41 to 2.43 Å and 2 Ge at 2.51 Å", "replaces_atom": 79, "counts_as_the_interface": true, "energy_eV": {"r2SCAN": 0.18, "HSE06": 0.14}, "electron_barrier_shift_eV": {"r2SCAN": -0.51, "HSE06": -0.63}}, {"relaxed_in": "r2SCAN", "place": "the second atomic layer of Si₀.₅Ge₀.₅", "sort": "in place of Si", "height_over_the_boundary_A": -1.8, "neighbours": "2 Si at 2.41 to 2.47 Å and 2 Ge at 2.49 to 2.56 Å", "replaces_atom": 80, "counts_as_the_interface": true, "energy_eV": {"r2SCAN": 0.03, "HSE06": 0.01}, "electron_barrier_shift_eV": {"r2SCAN": -0.31, "HSE06": -0.38}}, {"relaxed_in": "r2SCAN", "place": "the first atomic layer of Si₀.₅Ge₀.₅", "sort": "in place of Ge", "height_over_the_boundary_A": -0.4, "neighbours": "2 Si at 2.39 to 2.43 Å, 1 Ge at 2.51 Å and 1 Ni at 2.56 Å", "replaces_atom": 83, "counts_as_the_interface": true, "energy_eV": {"r2SCAN": 0.0, "HSE06": 0.0}, "electron_barrier_shift_eV": {"r2SCAN": -0.14, "HSE06": -0.19}}, {"relaxed_in": "r2SCAN", "place": "the first atomic layer of NiSi₀.₅Ge₀.₅", "sort": "in place of Si", "height_over_the_boundary_A": 0.3, "neighbours": "2 Ge at 2.41 to 2.56 Å, 1 Ni at 2.45 Å and 2 Si at 2.45 Å", "replaces_atom": 129, "counts_as_the_interface": true, "energy_eV": {"r2SCAN": 0.07}, "electron_barrier_shift_eV": {"r2SCAN": -0.07}}, {"relaxed_in": "r2SCAN", "place": "the second atomic layer of NiSi₀.₅Ge₀.₅", "sort": "in place of Ge", "height_over_the_boundary_A": 1.8, "neighbours": "4 Ni at 2.31 to 2.40 Å and 1 Si at 2.32 Å", "replaces_atom": 103, "counts_as_the_interface": true, "energy_eV": {"r2SCAN": 0.06}, "electron_barrier_shift_eV": {"r2SCAN": -0.02}}, {"relaxed_in": "r2SCAN", "place": "the interior of NiSi₀.₅Ge₀.₅", "sort": "in place of Ge", "height_over_the_boundary_A": 8.2, "neighbours": "6 Ni at 2.32 to 2.48 Å", "replaces_atom": 138, "counts_as_the_interface": false, "energy_eV": {"r2SCAN": 0.29}}, {"relaxed_in": "r2SCAN", "place": "the interior of NiSi₀.₅Ge₀.₅", "sort": "in place of Ge", "height_over_the_boundary_A": 9.9, "neighbours": "6 Ni at 2.31 to 2.49 Å", "replaces_atom": 136, "counts_as_the_interface": false, "energy_eV": {"r2SCAN": 0.27, "HSE06": 0.28}}], "change_in_an_electrons_potential_energy": {"about": "In r²SCAN, with the dopant on that lowest site: the median over the other atoms in slices of 4 Å, against the deep atoms of Si₀.₅Ge₀.₅.", "height_over_the_boundary_A": [-29, -25, -22, -19, -14, -10, -6, -2, 2, 6, 10, 14, 16], "eV": [0.0, 0.0, 0.0, 0.0, 0.0, 0.0, -0.01, -0.01, 0.15, 0.14, 0.14, 0.14, 0.14]}, "structures": {"about": "Cartesian positions in Å, both relaxed in r²SCAN. The doped one has the lowest site at the interface, and began from PET-MAD's relaxed structure. Atoms count from 1.", "cell": [[5.5488, 5.5488, 0.0], [-5.5488, 5.5488, 0.0], [0.0, 0.0, 60.2938]], "boundary_z": 37.36, "held_atoms": [1, 2, 3, 5, 17, 18, 19, 21, 33, 34, 35, 36, 37, 38, 39, 40, 147, 148, 149, 150, 151, 152, 153, 154, 171, 172, 173, 174, 175, 176, 177, 178], "clean": ["Si -1.590 3.885 7.855", "Ge 1.138 6.714 7.809", "Si -0.009 8.303 9.163", "Si -1.347 6.919 10.535", "Ge -2.717 5.565 9.111", "Ge -4.166 4.169 10.511", "Si -0.037 11.057 11.913", "Si -1.368 9.674 13.301", "Ge -2.756 8.297 11.906", "Ge 1.344 1.359 13.294", "Si -0.036 2.744 14.689", "Si 4.181 6.907 16.076", "Ge 2.797 5.523 14.682", "Ge 1.349 4.136 16.073", "Si -0.036 5.521 17.464", "Ge -2.752 2.748 17.463", "Si -1.590 9.435 7.854", "Ge 1.139 1.164 7.810", "Si -0.009 2.753 9.164", "Si -1.348 1.370 10.536", "Ge 2.831 5.565 9.110", "Ge 1.383 4.169 10.510", "Si -0.037 5.508 11.912", "Si -1.368 4.126 13.301", "Ge 2.793 8.297 11.907", "Ge 1.344 6.908 13.294", "Si -0.036 8.292 14.689", "Si -1.368 6.907 16.076", "Ge -2.752 5.523 14.682", "Ge 1.349 9.684 16.073", "Si 5.512 5.521 17.464", "Ge -2.752 8.297 17.463", "H -2.657 2.882 7.624", "H -1.137 4.275 6.495", "H 0.102 5.608 7.579", "H 1.543 7.179 6.412", "H -2.655 8.431 7.624", "H -1.137 9.824 6.493", "H -5.445 5.607 7.578", "H 1.546 1.631 6.413", "Si -1.367 4.136 18.853", "Ge 1.347 6.911 18.852", "Si -0.037 8.299 20.242", "Si -1.368 6.912 21.629", "Ge -2.753 5.524 20.241", "Ge 1.348 9.687 21.631", "Si 5.511 5.527 23.019", "Si -1.368 9.689 24.408", "Ge -2.752 8.299 23.020", "Ge 1.347 1.365 24.409", "Si -0.036 2.755 25.797", "Si -1.370 1.367 27.179", "Ge 2.793 5.524 25.797", "Ge 1.348 4.139 27.194", "Si -0.043 5.535 28.571", "Ge -2.749 2.747 28.579", "Si -1.367 9.684 18.853", "Ge 1.347 1.362 18.852", "Si -0.037 2.750 20.242", "Si -1.368 1.363 21.629", "Ge 2.796 5.524 20.241", "Ge 1.348 4.138 21.631", "Si -0.038 5.527 23.019", "Si -1.368 4.140 24.408", "Ge -2.752 2.750 23.020", "Ge 1.347 6.914 24.409", "Si -0.036 8.304 25.797", "Si -1.370 6.916 27.179", "Ge -2.756 5.525 25.797", "Ge 1.348 9.688 27.194", "Si 5.505 5.535 28.571", "Ge -2.749 8.296 28.579", "Si -1.367 4.146 29.961", "Ge 1.342 6.914 29.967", "Si -0.027 8.324 31.353", "Si -1.376 6.922 32.689", "Ge -2.772 5.510 31.353", "Ge 1.355 9.680 32.797", "Si 5.473 5.579 34.106", "Si -1.346 9.719 35.506", "Ge -2.712 8.254 34.162", "Ge 1.330 1.344 35.553", "Ge 2.514 5.207 36.939", "Si -1.367 9.695 29.961", "Ge 1.342 1.365 29.967", "Si -0.027 2.775 31.354", "Si -1.376 1.373 32.690", "Ge 2.777 5.510 31.353", "Ge 1.355 4.131 32.797", "Si -0.076 5.579 34.106", "Si -1.345 4.170 35.506", "Ge -2.712 2.705 34.162", "Ge 1.329 6.893 35.553", "Si 0.126 8.510 36.950", "Ge -3.035 5.207 36.939", "Ni 1.538 3.788 38.689", "Ni -1.284 6.700 40.695", "Ni 1.530 6.017 40.665", "Ni -1.062 8.659 39.070", "Si -2.990 7.413 39.230", "Ge 3.211 4.427 40.534", "Si 0.555 8.156 40.624", "Ge -0.123 5.308 39.091", "Ni 1.555 3.832 42.319", "Ni -1.299 6.717 43.904", "Ni 1.560 6.010 43.958", "Ni -1.167 8.699 42.245", "Si -2.988 7.287 42.316", "Ge 3.292 4.428 43.939", "Si 0.515 8.112 43.940", "Ge -0.180 5.383 42.304", "Ni 1.538 9.337 38.689", "Ni 4.265 6.700 40.695", "Ni -4.019 6.016 40.665", "Ni -1.062 3.110 39.070", "Si 2.559 7.413 39.230", "Ge -2.337 4.427 40.534", "Si 0.555 2.607 40.624", "Ge -0.123 10.857 39.092", "Ni 1.555 9.380 42.319", "Ni 4.250 6.717 43.904", "Ni -3.989 6.010 43.958", "Ni -1.167 3.150 42.245", "Si 2.561 7.287 42.317", "Ge -2.257 4.428 43.939", "Si 0.515 2.564 43.940", "Ge 5.369 5.383 42.304", "Si 0.126 2.961 36.950", "Si -1.284 6.764 37.699", "Si 4.265 6.764 37.699", "Ni 1.523 3.834 45.580", "Ni -1.302 6.710 47.252", "Ni 1.559 6.010 47.202", "Ni -1.153 8.676 45.592", "Si -2.967 7.288 45.583", "Ge 3.282 4.439 47.228", "Si 0.526 8.109 47.226", "Ge -0.205 5.415 45.582", "Ni 1.542 3.829 48.861", "Ni -1.299 6.710 50.478", "Ni 1.558 6.006 50.496", "Ni -1.157 8.685 48.873", "Si -2.993 7.278 48.860", "Ge 3.280 4.440 50.534", "Si 0.532 8.105 50.523", "Ge -0.179 5.393 48.862", "Ni 1.543 3.827 52.151", "Ni -1.289 6.707 53.794", "Ni 1.575 6.005 53.794", "Ni -1.142 8.674 52.151", "Si -2.969 7.275 52.151", "Ge 3.293 4.431 53.794", "Si 0.537 8.106 53.794", "Ge -0.176 5.402 52.151", "Ni 1.523 9.382 45.580", "Ni 4.247 6.710 47.252", "Ni -3.990 6.010 47.202", "Ni -1.153 3.127 45.592", "Si 2.582 7.288 45.583", "Ge -2.267 4.439 47.228", "Si 0.526 2.560 47.226", "Ge 5.344 5.415 45.582", "Ni 1.542 9.377 48.861", "Ni 4.250 6.710 50.478", "Ni -3.991 6.006 50.496", "Ni -1.157 3.136 48.873", "Si 2.555 7.278 48.860", "Ge -2.269 4.440 50.534", "Si 0.532 2.556 50.523", "Ge 5.370 5.393 48.862", "Ni 1.543 9.376 52.151", "Ni 4.260 6.707 53.794", "Ni -3.974 6.005 53.794", "Ni -1.142 3.126 52.151", "Si 2.580 7.275 52.151", "Ge -2.255 4.431 53.794", "Si 0.537 2.557 53.794", "Ge 5.373 5.402 52.151"], "doped": ["Si -1.590 3.885 7.821", "Ge 1.138 6.714 7.775", "Si -0.009 8.303 9.129", "Si -1.345 6.917 10.501", "Ge -2.717 5.565 9.077", "Ge -4.165 4.168 10.476", "Si -0.035 11.055 11.878", "Si -1.365 9.671 13.265", "Ge -2.754 8.295 11.871", "Ge 1.347 1.355 13.258", "Si -0.033 2.739 14.654", "Si 4.185 6.901 16.040", "Ge 2.800 5.518 14.647", "Ge 1.353 4.130 16.037", "Si -0.032 5.515 17.427", "Ge -2.748 2.742 17.427", "Si -1.590 9.435 7.819", "Ge 1.139 1.164 7.775", "Si -0.009 2.753 9.129", "Si -1.346 1.368 10.501", "Ge 2.831 5.565 9.076", "Ge 1.384 4.167 10.475", "Si -0.035 5.506 11.877", "Si -1.365 4.122 13.265", "Ge 2.795 8.294 11.871", "Ge 1.347 6.904 13.258", "Si -0.033 8.288 14.654", "Si -1.364 6.901 16.040", "Ge -2.749 5.518 14.646", "Ge 1.353 9.678 16.037", "Si 5.517 5.515 17.428", "Ge -2.748 8.291 17.427", "H -2.657 2.882 7.590", "H -1.137 4.275 6.461", "H 0.102 5.608 7.545", "H 1.543 7.179 6.377", "H -2.655 8.431 7.589", "H -1.137 9.824 6.459", "H -5.445 5.607 7.544", "H 1.546 1.631 6.379", "Si -1.362 4.128 18.816", "Ge 1.353 6.903 18.815", "Si -0.031 8.290 20.205", "Si -1.361 6.902 21.593", "Ge -2.747 5.516 20.204", "Ge 1.355 9.677 21.594", "Si 5.518 5.516 22.981", "Si -1.359 9.677 24.371", "Ge -2.745 8.289 22.983", "Ge 1.355 1.353 24.371", "Si -0.028 2.742 25.760", "Si -1.359 1.354 27.145", "Ge 2.804 5.513 25.761", "Ge 1.358 4.126 27.154", "Si -0.033 5.522 28.532", "Ge -2.739 2.735 28.543", "Si -1.362 9.676 18.816", "Ge 1.353 1.354 18.815", "Si -0.030 2.741 20.205", "Si -1.361 1.353 21.592", "Ge 2.802 5.516 20.204", "Ge 1.355 4.128 21.594", "Si -0.030 5.516 22.982", "Si -1.360 4.127 24.370", "Ge -2.744 2.740 22.982", "Ge 1.356 6.902 24.371", "Si -0.026 8.292 25.759", "Si -1.360 6.903 27.139", "Ge -2.747 5.512 25.759", "Ge 1.358 9.675 27.155", "Si 5.519 5.520 28.536", "Ge -2.737 8.283 28.538", "Si -1.355 4.133 29.923", "Ge 1.352 6.899 29.929", "Si -0.019 8.305 31.316", "Si -1.358 6.907 32.669", "Ge -2.753 5.499 31.319", "Ge 1.363 9.667 32.749", "Si 5.494 5.571 34.064", "Si -1.312 9.683 35.442", "Ge -2.717 8.230 34.131", "Ge 1.336 1.321 35.535", "As 2.590 5.237 36.851", "Si -1.357 9.679 29.923", "Ge 1.359 1.352 29.929", "Si -0.012 2.759 31.310", "Si -1.361 1.357 32.644", "Ge 2.789 5.495 31.313", "Ge 1.370 4.112 32.755", "Si -0.061 5.542 34.078", "Si -1.346 4.154 35.485", "Ge -2.685 2.708 34.105", "Ge 1.333 6.920 35.479", "Si 0.131 8.491 36.950", "Ge -3.028 5.190 36.921", "Ni 1.510 3.782 38.653", "Ni -1.294 6.704 40.694", "Ni 1.528 6.021 40.658", "Ni -1.050 8.649 39.064", "Si -2.996 7.433 39.212", "Ge 3.199 4.419 40.518", "Si 0.546 8.161 40.634", "Ge -0.129 5.328 39.096", "Ni 1.550 3.837 42.301", "Ni -1.303 6.724 43.897", "Ni 1.555 6.016 43.956", "Ni -1.176 8.706 42.244", "Si -3.000 7.288 42.310", "Ge 3.282 4.432 43.935", "Si 0.513 8.123 43.941", "Ge -0.183 5.389 42.302", "Ni 1.517 9.349 38.659", "Ni 4.264 6.709 40.721", "Ni -4.032 6.036 40.638", "Ni -1.071 3.119 39.059", "Si 2.545 7.463 39.281", "Ge -2.353 4.433 40.527", "Si 0.546 2.619 40.613", "Ge -0.145 10.856 39.095", "Ni 1.549 9.389 42.317", "Ni 4.248 6.723 43.891", "Ni -3.993 6.015 43.965", "Ni -1.168 3.165 42.254", "Si 2.554 7.296 42.315", "Ge -2.266 4.437 43.941", "Si 0.519 2.574 43.935", "Ge 5.373 5.386 42.307", "Si 0.093 2.909 36.921", "Si -1.299 6.759 37.684", "Si 4.222 6.754 37.721", "Ni 1.521 3.839 45.588", "Ni -1.305 6.715 47.253", "Ni 1.557 6.013 47.202", "Ni -1.157 8.682 45.589", "Si -2.969 7.293 45.583", "Ge 3.283 4.442 47.228", "Si 0.520 8.110 47.228", "Ge -0.208 5.422 45.578", "Ni 1.539 3.831 48.857", "Ni -1.299 6.711 50.478", "Ni 1.557 6.008 50.496", "Ni -1.160 8.688 48.878", "Si -2.996 7.281 48.860", "Ge 3.277 4.442 50.535", "Si 0.533 8.108 50.521", "Ge -0.180 5.396 48.862", "Ni 1.543 3.827 52.151", "Ni -1.289 6.707 53.794", "Ni 1.575 6.005 53.794", "Ni -1.142 8.674 52.151", "Si -2.969 7.275 52.151", "Ge 3.293 4.431 53.794", "Si 0.537 8.106 53.794", "Ge -0.176 5.402 52.151", "Ni 1.518 9.387 45.595", "Ni 4.244 6.716 47.249", "Ni -3.992 6.014 47.202", "Ni -1.156 3.132 45.582", "Si 2.579 7.291 45.580", "Ge -2.265 4.442 47.225", "Si 0.520 2.563 47.225", "Ge 5.337 5.421 45.578", "Ni 1.540 9.380 48.855", "Ni 4.250 6.711 50.480", "Ni -3.991 6.008 50.494", "Ni -1.160 3.139 48.876", "Si 2.554 7.280 48.860", "Ge -2.271 4.441 50.534", "Si 0.532 2.559 50.521", "Ge 5.368 5.398 48.861", "Ni 1.543 9.376 52.151", "Ni 4.260 6.707 53.794", "Ni -3.974 6.005 53.794", "Ni -1.142 3.126 52.151", "Si 2.580 7.275 52.151", "Ge -2.255 4.431 53.794", "Si 0.537 2.557 53.794", "Ge 5.373 5.402 52.151"]}, "notes_on_the_results": {"warnings": ["In r²SCAN a site in the second atomic layer of Si₀.₅Ge₀.₅ is only 0.03 eV over the interface's lowest and gives a shift of −0.31 eV, so the shift hangs on which is taken.", "In r²SCAN a site in the second atomic layer of NiSi₀.₅Ge₀.₅ is only 0.06 eV over the interface's lowest and gives a shift of −0.02 eV, so the shift hangs on which is taken.", "On some of the other sites r²SCAN's Fermi level reaches a band edge, which limits their shifts.", "In r²SCAN a site about halfway to the interior of Si₀.₅Ge₀.₅ differs from the like site there by −0.13 eV, so that reference depends on its depth or its neighbours."]}, "run_times": ["r²SCAN relaxation in our DFT code, 29 runs (178 atoms): 418 to 1,099 s each on 16 vCPUs (AMD EPYC).", "search of the dopant's sites with the learned potential PET-MAD (178 atoms): 965 s on 16 vCPUs (AMD EPYC).", "r²SCAN single point in our DFT code, 26 runs (2 to 178 atoms): 5 to 666 s each on 16 vCPUs (AMD EPYC).", "r²SCAN single point in our DFT code, 8 runs (178 to 356 atoms): 284 to 968 s each on 32 vCPUs (AMD EPYC).", "HSE06 single point in our DFT code, 6 runs (178 atoms): 468 to 954 s each on 60 vCPUs (AMD EPYC, Intel Xeon).", "HSE06 single point in our DFT code, 2 runs (2 atoms): 6 to 7 s each on 16 vCPUs (AMD EPYC).", "HSE06 single point in our DFT code, 6 runs (178 atoms): 162 to 323 s each on 32 vCPUs (AMD EPYC).", "r²SCAN relaxation in our DFT code, 5 runs (356 atoms): 300 to 628 s each on 32 vCPUs (AMD EPYC).", "r²SCAN band edges of a bulk crystal in our DFT code, 2 runs (4 atoms): 8 to 9 s each on 16 vCPUs (AMD EPYC).", "HSE06 band edges of a bulk crystal in our DFT code (4 atoms): 20 s on 16 vCPUs (AMD EPYC)."]}